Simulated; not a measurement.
{"formula": "KNaTeCl6", "space_group": "P312", "property": "orbital make-up of the electronic states", "method": {"name": "r²SCAN+rVV10, with Löwdin's projections of the states", "program": "our DFT code", "known_error": "In our tests on 61 crystals, our DFT code and VASP agreed within 0.05 eV on a centre and 1 point on a share nine times in ten, but another choice of orbitals often changes a share by 10 to 60% of itself, and typically moves a centre by 0.1 eV, or by 0.3 for an early metal's d and 0.7 for a metal's p."}, "notes": ["Our DFT code projects the states on free atoms' orbitals, made orthogonal by Löwdin's method, and our own script averages over energy, so counts and shares are approximate.", "A shell's centre is the mean energy of the middle 80% of its filled states, over all its element's atoms, and its marks are the means around their 10% and 90% points. Its count includes its share of the bonds, so a formally empty shell has one too.", "Energies are from the valence-band top, and states are counted down to −17 eV. A shell may have gaps between its marks, so its centre is a mean and needn't be a level. Weight in a distant band can pull a mark far out, and the centre too.", "The shares of the highest filled and the lowest empty state are means over any states that are degenerate with them. Those within 0.3 eV can differ, since a flatter band nearby can outweigh that state.", "The rest of the states lies in shells that aren't named, such as most elements' outer s, or in no orbital, as between the atoms. Most metals' empty p shells aren't projected on, so their neighbours' counts and shares take in part of that weight.", "These states are calculated without spin–orbit coupling, which would split Te 5p.", "The remaining notes are on the crystal's structure and ground state.", "The gap of a halide in r²SCAN+rVV10 is typically 25 to 35% too narrow, by our tests.", "With spin–orbit coupling a gap in r²SCAN+rVV10 is usually too narrow, so it needn't be nearer the real one than the gap without."], "values": {"filled_shells": {"K 3p": {"electrons_per_atom": 6.0, "centre_eV": -11.74, "lower_mark_eV": -11.8, "upper_mark_eV": -11.7}, "Te 5s": {"electrons_per_atom": 2.0, "centre_eV": -10.3, "lower_mark_eV": -15.5, "upper_mark_eV": -0.1}, "Te 5p": {"electrons_per_atom": 2.5, "centre_eV": null, "lower_mark_eV": null, "upper_mark_eV": -4.4}, "Cl 3p": {"electrons_per_atom": 5.5, "centre_eV": -1.77, "lower_mark_eV": -3.8, "upper_mark_eV": -0.8}}, "shares_within_0.3_eV_of_the_valence_band_top_percent": {"Cl 3p": 81, "Te 5s": 17, "the rest": 1}, "shares_within_0.3_eV_of_the_conduction_band_bottom_percent": {"Te 5p": 52, "Cl 3p": 37, "the rest": 11}, "shares_of_the_highest_filled_state_percent": {"Cl 3p": 81, "Te 5s": 18, "the rest": 1}, "shares_of_the_lowest_empty_state_percent": {"Te 5p": 52, "Cl 3p": 36, "the rest": 12}}, "structure": {"cell": {"a": 6.933, "c": 6.478}, "sites": [["K", "1a", 0, 0, 0], ["Na", "1d", "1/3", "2/3", 0.5], ["Te", "1f", "2/3", "1/3", 0.5], ["Cl", "6l", 0.3772, 0.0222, 0.7282]], "relaxed_in": "r²SCAN+rVV10", "starting_structure": "a calculated one from the Alexandria database"}, "ground_state": {"method": "r²SCAN+rVV10", "program": "our DFT code", "energy_above_hull_meV_per_atom": 28, "magnetic_order": "none"}, "notes_on_the_results": {"notes": ["Part of Te 5p lies far down, among the s bands, which pull its lower mark down to −14.3 eV, and can pull its centre too, which comes out at −5.52 eV, so neither is given as a value.", "The highest energy at which K 3p holds most of the states is −11.69 eV, and the next band begins 1.25 eV above that."]}, "run_times": {"this_property": ["Our DFT code, r²SCAN+rVV10 single point with density of states (9 atoms, 4×4×4 k-mesh, 9×9×9 k-mesh for the density of states): 30 s on 16 vCPUs (Intel Xeon)."]}}